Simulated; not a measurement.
{"formula": "Y2GeBr2", "space_group": "R-3m", "property": "spin–orbit splittings at the band edges", "method": {"name": "r²SCAN with spin–orbit coupling", "program": "dft", "known_error": "In our tests on 11 semiconductors with no atom heavier than tellurium, r²SCAN's split-off energies were typically 5% under the measured ones (in Carrier and Wei, arXiv:cond-mat/0403409), while its gaps are usually too narrow, and its spin splittings have had only one test against measurement (Sakano et al., arXiv:1205.3005)."}, "notes": ["The bands, and so the gap, were made self-consistent with spin–orbit coupling, with no atom moved.", "The crystal has an inversion, which with time reversal keeps every level twofold, so no band's spins are split.", "Coordinates of k are in the reciprocal axes of the conventional cell."], "caution": "The crystal's structure or ground state is in some doubt; see the notes after the results.", "structure": {"cell": {"a": 4.116, "c": 29.314}, "sites": [["Y", "6c", 0, 0, 0.3876], ["Ge", "3a", 0, 0, 0], ["Br", "6c", 0, 0, 0.2194]], "relaxed_in": "r²SCAN+rVV10", "starting_structure": "a calculated one, made by putting other elements into a structure from the Materials Project or the Crystallography Open Database and relaxing it with the learned potential PET-OMat"}, "values": {"r²SCAN_gap_without_the_coupling_eV": 0.38, "r²SCAN_gap_with_the_coupling_eV": 0.32, "valence_top_at": "Γ", "conduction_bottom_at": "near k = (0, 0.5, 0.89)", "valence_spin_splitting_meV": 0, "valence_spin_splitting_coefficient_α_eV_Å": 0, "conduction_spin_splitting_meV": 0, "conduction_spin_splitting_coefficient_α_eV_Å": 0}, "ground_state": {"method": "r²SCAN+rVV10", "program": "dft", "energy_above_hull_meV_per_atom": 0, "magnetic_order": "none"}, "notes_on_the_results": {"notes": ["Without the coupling, neither edge is a threefold level that lies clear of the other bands, so no split-off energy is given.", "The remaining notes are on the crystal's structure and ground state.", "In r²SCAN+rVV10, a gap as narrow as this crystal's is often half the real one, or less."]}, "run_times": {"this_property": ["r²SCAN single point, 2 runs (5 atoms): 4 s (100 k-points) and 4 s (338 k-points) on 4 vCPUs (AMD EPYC).", "r²SCAN single point with band energies, 2 runs (5 atoms, 200 k-points): 4 s (bands at 20 k-points) and 6 s (bands at 105 k-points) on 4 vCPUs (AMD EPYC).", "r²SCAN+SOC single point with band energies (5 atoms, 121 k-points, with a search for the band edges over many further k-points): 8 s on 16 vCPUs (AMD EPYC).", "Together these used 3.3 vCPU-minutes."]}}